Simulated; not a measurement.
{"property": "core-level binding energies and their shifts (XPS)", "surface": "bare amorphous Al₂O₃", "species": "HF (hydrogen fluoride), after a reaction on the surface. It is split into F (bonded to the surface's Al) and H (bonded to the surface's O). Within the adsorbate 1 F–H bond opened. Within the slab 1 Al–O bond opened and 1 Al–O bond formed.", "structure_from": "r²SCAN+rVV10 in our DFT code relaxed it, after a search with a learned potential. That search was for the whole adsorbate and met this product on the way, so other products may lie lower, and the barrier to it wasn't calculated. In that functional it lies at -2.64 eV from the clean slab and the free adsorbate.", "series": ["Core levels of the products of the adsorption of the hydrides of C, N, O and F on bare amorphous Al₂O₃, changing the element", "Core levels of the products of the adsorption of the hydrogen halides on bare amorphous Al₂O₃, changing the halogen", "Core levels of the products of the adsorption of HF on bare Al₂O₃, changing its form and face", "Core levels of the products of the adsorption of HF on amorphous Al₂O₃, changing how the surface is ended"], "slab": "The slab was cut from a glass that the learned potential PET-MAD-S 1.6 quenched from the melt, and that r²SCAN+rVV10 relaxed to zero stress. Its lower part is held, and carries three split water molecules. That potential placed the water, and annealed the slab, and r²SCAN+rVV10 then chose among several forms. Here its cell has 36 Al, 57 O, 7 H and F in all, on 1.11 nm², which makes 0.90 of the added species per nm². This is one patch of 1.1 nm² of one glass, whose sites differ from each other and from other patches'.", "definition": "A binding energy is the energy that takes one electron out of that atom's core shell, with the other electrons relaxed and the nuclei held, as in the main line of an X-ray photoelectron spectrum (XPS). It counts from the clean face's vacuum level, with the substrate's own lines held where they are on the clean face, as spectra are aligned in practice. A measured spectrum counts from the sample's Fermi level, and so lies several eV lower, so it's the distances between the lines here, the substrate's included, that compare with one. A shift is this line less the other, so that a positive one is a higher binding energy. Its initial-state part is the change in the depth of the shell's Kohn–Sham level without a hole, and its final-state part is the rest, which is negative where the hole is better screened. Satellites, multiplets and vibrations are left out.", "method": "Plane-wave PAW DFT in VASP 6.6.1, in r²SCAN, HSE06 and PBEsol, all on that one structure, with a cutoff of 450 eV, real-space projectors, Gaussian smearing of 0.05 eV, the Γ point, and the Coulomb kernel cut off across the vacuum. The PAW files are Al_GW, O, H and F. Each energy is the difference of two self-consistent total energies, with and without the hole (ΔSCF). The hole is spherical and has no spin, and the rest of the core is frozen. The runs have no spin. The electron leaves the slab. Our own classical correction turns the thin slab, with a hole in every cell, into a thick solid with one hole. It treats the hole as a charge in a layered dielectric (after Komsa and Pasquarello, Phys. Rev. Lett. 110, 095505, 2013), whose permittivity is the slab's own answer to a field in r²SCAN. With a hole the bands' fillings are held, with few or no empty bands, so VASP's warnings of too few bands and of their order are expected. The energy is minimised until a step gains under 3 meV, or for at most 16 steps (twice, if those still gain over 30), in PBEsol from the ground state's orbitals, and then in each other functional from the last one's. That aims at the state which grows out of the ground state, though where the hole pulls an empty level down, electrons can drift into it. Charges are Bader's, from critic2, and count the hole's own. They're only a rough guide to a shift, since a hole makes its atom's basin swell, and the border between two atoms of one element moves easily. So a species' gain of Bader electrons overstates what the hole draws from the slab, most of all where its atom is bonded to the surface. A bond here is a distance within about 0.4 Å of the sum of two covalent radii.", "scale": "The calculation gives only differences, so each functional is made to match one measured line of each element, which no shift depends on: F 1s at 694.31 eV in HF gas (as given by Beach, 1985); Al 2p3/2 at 72.7 eV from the Fermi level in aluminium (as given by Preobrajenski et al., 2021), with HSE06 made to match r²SCAN on AlCl3 gas instead; O 1s at 539.9 eV in H2O gas (as given by Ozaki et al., 2016). ", "known_errors": "Our lab check was on OH, water and small molecules on oxides, half of them on TiO₂. r²SCAN missed 14 measured shifts between two lines of one element in one sample by 0.30 eV on average, or 11% of their mean size (HSE06 by 0.31 eV and PBEsol by 0.29 eV), and by 1.1 at most, and had the right sign in 14 of the 14 of 0.2 eV or more. It missed 4 distances between lines of unlike elements by 0.34 eV on average, or 0.16% (HSE06 by 0.26 eV and PBEsol by 0.53 eV), and by 0.5 at most. That met our own marks. It had no case like this one, with such a species on this sort of substrate, so these values' errors may be larger. The scale of Al is set in a metallic crystal, and carries over to other materials less well. On such scales r²SCAN's binding energies of gases were off from measurements by -0.1 to +0.1 eV for Sn, -1.2 to -0.3 eV for Ti, -1.1 to -0.3 eV for Cr, +0.3 to +0.4 eV for Fe and +0.2 to +0.9 eV for Co (at most 0.3%), and no other element was tested. A distance between such a line and another element's has that error too, and shifts between like compounds should be surer. On the molecules by which we chose the PAW files, r²SCAN's shifts differed on average from those of all-electron PySCF, whose whole core relaxes, by 0.03 eV for F (3%; 8 molecules; 0.01 eV in the final-state part alone), 0.15 eV for Al (6%; 6 molecules; 0.09 eV in the final-state part alone) and 0.03 eV for O (2%; 8 molecules; 0.05 eV in the final-state part alone). In tests on a few insulators and semiconductors, a line moved by 0.03 eV on average and 0.16 at most with the holes twice as far apart, at the same coverage (21 holes, in PBEsol); by 0.03 eV on average and 0.10 at most with a thicker slab (9 holes, in PBEsol); by 0.01 eV on average and 0.08 at most with a finer k-mesh (15 holes, in PBEsol); by 0.03 eV on average and 0.13 at most with a cutoff of 600 eV and exact projectors (9 holes, in r²SCAN). Between our thin slabs of one compound, the distance of the substrate's own lines from each other varies by up to about 0.4 eV (0.7 in SrTiO₃). No shift of a surface species from a free molecule was checked against measurements, and such a one also has the error of the face's vacuum level. The lines are for this coverage, and include the field of the species in the other cells. In three PBEsol tests outside metals, a quarter of the coverage moved a line by 0.14 to 0.37 eV, or 14 to 27% of the species' change to the vacuum level. A line also depends on its structure: bonds 0.02 Å shorter moved one molecule's Hf 4f by 0.22 eV.", "not_calculated": "The lines of 1 further sort of atom in or beside the species.", "substrate": {"about": "Its own lines are of a hole on one atom near the clean slab's middle, which is only 4 Å under its outermost atoms, moved by their initial-state shifts to the mean of that element's atoms there.", "binding_energy_eV": {"Al 2p3/2": {"r²SCAN": 80.01, "HSE06": 79.96, "PBEsol": 79.77}, "O 1s": {"r²SCAN": 536.87, "HSE06": 536.83, "PBEsol": 536.89}}, "standard_deviation_of_those_atoms'_levels_in_r²SCAN_eV": {"Al": 0.31, "O": 0.49}, "electronic_permittivity_in_the_slab's_middle_in_r²SCAN": 2.8, "change_of_the_vacuum_level_from_the_clean_face's_in_r²SCAN_eV": 0.25}, "lines": [{"line": "F 1s", "atom": "F1", "which_is": "F, bonded to Al of the surface", "atoms_like_it_with_itself": 1, "bond_lengths_ang": {"surface Al": [1.68]}, "hydrogen_bonds": ["accepted from O, 1.69 Å from the H"], "height_over_the_clean_face's_outermost_heavy_atom_ang": 0.7, "binding_energy_eV": {"r²SCAN": 691.27, "HSE06": 691.19, "PBEsol": 691.28}, "shifts": [{"from": "free HF's F bonded to H", "eV": {"r²SCAN": -3.04, "HSE06": -3.12, "PBEsol": -3.03}, "initial-state_part_in_r²SCAN_eV": -0.61, "final-state_part_in_r²SCAN_eV": -2.43}], "in_r²SCAN": {"bader_charge_without_and_with_the_hole_e": [-0.85, 0.0], "species'_gain_of_bader_electrons_with_the_hole": 0.15, "correction_for_the_hole's_images_already_included_eV": 2.85}}, {"line": "Al 2p3/2", "atom": "Al2", "which_is": "surface Al bonded to 3 O, and to F of the species", "atoms_like_it_with_itself": 1, "bond_lengths_ang": {"O": [1.67, 1.8, 1.88], "species F": [1.68]}, "height_over_the_clean_face's_outermost_heavy_atom_ang": -0.6, "binding_energy_eV": {"r²SCAN": 80.46, "HSE06": 80.43, "PBEsol": 80.26}, "shifts": [{"from": "the substrate's own line", "eV": {"r²SCAN": 0.44, "HSE06": 0.46, "PBEsol": 0.49}, "initial-state_part_in_r²SCAN_eV": -0.09, "final-state_part_in_r²SCAN_eV": 0.53}], "in_r²SCAN": {"bader_charge_without_and_with_the_hole_e": [2.49, 3.0], "correction_for_the_hole's_images_already_included_eV": 2.65}}, {"line": "O 1s", "atom": "O3", "which_is": "surface O bonded to H and 2 Al", "atoms_like_it_with_itself": 1, "bond_lengths_ang": {"H": [0.98], "Al": [1.81, 1.87]}, "hydrogen_bonds": ["donated to F, 1.69 Å from the H"], "height_over_the_clean_face's_outermost_heavy_atom_ang": -0.2, "binding_energy_eV": {"r²SCAN": 538.16, "HSE06": 538.13, "PBEsol": 538.15}, "shifts": [{"from": "the substrate's own line", "eV": {"r²SCAN": 1.29, "HSE06": 1.31, "PBEsol": 1.26}, "initial-state_part_in_r²SCAN_eV": 0.5, "final-state_part_in_r²SCAN_eV": 0.79}], "in_r²SCAN": {"bader_charge_without_and_with_the_hole_e": [-1.53, -0.9], "correction_for_the_hole's_images_already_included_eV": 2.69}}, {"line": "O 1s", "atom": "O4", "which_is": "surface O bonded to 3 Al", "atoms_like_it_with_itself": 1, "bond_lengths_ang": {"Al": [1.8, 1.86, 1.96]}, "height_over_the_clean_face's_outermost_heavy_atom_ang": -3.2, "binding_energy_eV": {"r²SCAN": 537.08, "HSE06": 537.05, "PBEsol": 537.1}, "shifts": [{"from": "the substrate's own line", "eV": {"r²SCAN": 0.21, "HSE06": 0.22, "PBEsol": 0.21}, "initial-state_part_in_r²SCAN_eV": 0.44, "final-state_part_in_r²SCAN_eV": -0.23}], "in_r²SCAN": {"bader_charge_without_and_with_the_hole_e": [-1.68, -0.97], "correction_for_the_hole's_images_already_included_eV": 2.43}}, {"line": "O 1s", "atom": "O5", "which_is": "surface O bonded to 2 Al", "atoms_like_it_with_itself": 1, "bond_lengths_ang": {"Al": [1.69, 1.7]}, "height_over_the_clean_face's_outermost_heavy_atom_ang": -3.7, "binding_energy_eV": {"r²SCAN": 535.56, "HSE06": 535.5, "PBEsol": 535.64}, "shifts": [{"from": "the substrate's own line", "eV": {"r²SCAN": -1.31, "HSE06": -1.33, "PBEsol": -1.25}, "initial-state_part_in_r²SCAN_eV": -1.26, "final-state_part_in_r²SCAN_eV": -0.05}], "in_r²SCAN": {"bader_charge_without_and_with_the_hole_e": [-1.63, -0.9], "correction_for_the_hole's_images_already_included_eV": 2.4}}], "agreement_of_the_functionals": {"shifts_whose_sign_they_agree_on": 5, "shifts_whose_sign_they_disagree_on": 0, "their_mean_span": "0.06 eV, or 4% of the shifts' mean size"}, "clean_face's_top_atoms'_binding_energies_in_r²SCAN_eV": ["O bonded to 3 Al, 0.7 Å deep: 536.45", "O bonded to 3 Al, 1.3 Å deep: 537.56", "Al bonded to 4 O, 1.8 Å deep: 80.06", "O bonded to 2 Al, 1.2 Å deep: 535.84", "O bonded to 2 Al, 0.9 Å deep: 536.95", "Al bonded to 5 O, 0.9 Å deep: 79.80", "Al bonded to 5 O, 2.2 Å deep: 80.39", "Al bonded to 3 O, 0.5 Å deep: 79.98"], "structure": {"about": "In Å, with z along the outward normal. The atoms with lines are numbered, and the rest of the species and the slab's nearest atoms follow.", "cell_ang": [[10.363, 0.0, 0.0], [-0.074, 10.699, 0.0], [0.0, 0.0, 21.0]], "atoms": ["F1 0.00 0.00 0.00", "Al2 -0.20 0.98 -1.35", "O3 0.75 -2.35 -0.94", "O4 2.40 -1.66 -3.94", "O5 -1.01 1.73 -4.40", "H 0.46 -1.57 -0.42", "O 0.30 2.57 -1.20", "Al -0.23 3.19 -4.78", "Al -2.31 0.93 -5.14", "Al 1.85 0.05 -3.84", "O -1.84 0.71 -2.02", "Al 2.15 -2.06 -2.04", "Al 4.07 -1.93 -4.71", "Al -0.49 -3.46 -1.80", "O 0.47 -0.11 -2.72", "Al -1.24 -0.63 -3.05", "O 0.46 -3.28 -3.34", "Al 0.67 -3.29 -5.10", "O 0.48 -4.93 -1.48", "O -1.64 -2.03 -2.09", "O 1.75 0.38 -5.55", "O 4.88 -0.61 -3.91", "O -1.91 -0.80 -4.68", "O 2.88 -3.66 -2.13", "O -0.69 4.25 -3.38", "O 3.37 -1.04 -1.45", "O -3.75 1.41 -4.23", "O 1.51 2.85 -4.64", "O -2.25 1.21 -6.83"]}, "run_times": ["the ground state of a slab in VASP, in PBEsol and then r²SCAN and then HSE06, with its answer to a field (101 atoms): 581 s on 16 vCPUs (AMD EPYC).", "a core hole of a slab in VASP, in PBEsol and then r²SCAN and then HSE06, 5 runs (101 atoms): 218 to 402 s each on 16 vCPUs (AMD EPYC, Intel Xeon)."]}